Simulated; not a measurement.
{"material": "amorphous As₄₄Ga₂₀Se₃₆", "nominal_atomic_percent": {"As": 44.0, "Ga": 20.0, "Se": 36.0}, "how_its_cells_were_made": "A learned potential (a NEP) cooled 6 melts of about 100 atoms (starting temperature 1200 K) at 0.7 K/ps, under 0.3 GPa, and another, PET-MAD, annealed them. VASP, in r²SCAN+rVV10 without spin, then relaxed each glass's atoms and volume at 0 K. The melts were cooled under a load, which was chosen to bring six trial glasses near their measured densities. So fast a quench leaves more disorder than a real glass has, and the composition may really crystallise or unmix.", "cell": "Number 1 of 6. One cell's values scatter about the glass's.", "atoms_in_the_cell": {"As": 44, "Ga": 20, "Se": 36}, "structure": {"method": "A learned potential's quench, last relaxed in r²SCAN+rVV10 by our DFT code.", "cubic_cell_side_angstrom": 13.825, "positions_angstrom": {"As": [[1.86, 6.74, 1.62], [6.22, 13.02, 5.51], [3.18, 7.51, 6.41], [0.85, 11.13, 9.35], [3.06, 4.35, 4.62], [0.59, 0.02, 1.79], [9.52, 7.77, 3.12], [9.69, 4.02, 0.93], [13.23, 8.59, 7.2], [1.44, 6.0, 5.51], [7.31, 5.98, 7.87], [2.31, 10.93, 5.59], [8.07, 1.4, 2.58], [0.16, 13.53, 4.34], [12.86, 2.81, 13.57], [8.31, 9.55, 7.37], [3.02, 8.86, 4.32], [8.28, 7.42, 6.07], [6.48, 9.33, 0.81], [11.94, 11.92, 7.59], [5.91, 2.73, 2.88], [1.74, 9.31, 7.37], [8.14, 0.72, 5.05], [2.46, 12.43, 0.92], [0.88, 7.7, 3.73], [6.42, 2.53, 5.32], [12.47, 9.99, 9.15], [4.51, 1.03, 5.45], [5.05, 5.83, 4.63], [11.21, 1.25, 0.68], [8.3, 5.86, 13.72], [5.66, 4.61, 6.61], [5.87, 9.92, 7.24], [8.7, 8.13, 0.81], [6.03, 5.76, 0.91], [6.84, 4.96, 3.13], [0.22, 11.02, 4.28], [1.11, 10.36, 1.15], [0.46, 12.71, 7.5], [12.2, 10.31, 5.72], [12.06, 4.86, 0.92], [0.93, 2.49, 1.37], [6.71, 8.23, 10.68], [3.04, 8.81, 1.18]], "Ga": [[3.07, 3.63, 7.08], [11.46, 5.67, 10.57], [0.64, 6.67, 13.21], [11.8, 1.86, 10.36], [8.76, 10.08, 3.57], [0.23, 10.23, 12.68], [6.04, 10.61, 10.91], [5.68, 1.57, 9.5], [7.62, 11.51, 0.38], [10.84, 9.66, 0.66], [12.78, 4.05, 7.34], [11.6, 1.88, 3.02], [5.64, 12.2, 3.25], [8.57, 3.13, 9.55], [8.75, 0.01, 11.26], [0.09, 1.16, 8.25], [3.51, 8.76, 12.57], [6.1, 2.42, 12.31], [1.29, 4.2, 10.36], [10.23, 6.32, 7.17]], "Se": [[6.37, 3.85, 10.23], [11.76, 8.29, 2.39], [5.04, 7.05, 11.88], [10.23, 7.3, 9.37], [6.32, 9.79, 3.2], [4.55, 0.82, 11.42], [13.61, 3.19, 3.33], [3.13, 4.93, 9.04], [5.58, 11.69, 8.8], [13.44, 5.52, 9.21], [11.57, 1.97, 7.92], [7.98, 0.77, 9.01], [1.29, 8.33, 11.51], [4.2, 11.01, 12.34], [0.82, 2.69, 6.57], [1.77, 4.66, 12.64], [3.91, 1.3, 7.79], [9.69, 3.45, 3.39], [6.36, 13.36, 1.31], [11.89, 5.49, 5.69], [11.62, 13.75, 4.45], [8.18, 11.51, 11.84], [8.98, 4.1, 7.39], [5.01, 3.7, 0.19], [11.12, 13.53, 11.02], [5.38, 8.02, 8.64], [8.93, 11.19, 5.68], [10.32, 3.61, 11.22], [12.68, 13.18, 0.37], [8.18, 1.54, 12.97], [3.25, 12.44, 3.2], [9.66, 11.53, 1.78], [11.97, 6.49, 12.89], [0.47, 1.86, 10.53], [0.84, 12.23, 11.39], [11.67, 10.04, 12.36]]}}, "density": {"method": "The volume that VASP's r²SCAN+rVV10 gave after the learned potential's quench.", "known_error": "It was about 4% under the measured density in 32 chalcogenide glasses and films.", "g_per_cm3": 4.73}, "thermal_conductivity": {"method": "Calculated by the harmonic theory of Allen and Feldman, in r²SCAN+rVV10 without spin, by our plane-wave PAW DFT code. That relaxed the cell's atoms again at its volume, to 0.003 eV/Å, and found its force constants by perturbation theory, at 420 eV and Γ. They were interpolated to 4×4×4 wavevectors. The long-ranged forces of the Born charges are left out in this cell, where the filled and empty levels at that k-point, which may be a defect's, lie within 0.5 eV, and the levels there are smeared by 0.05 eV. A mode's diffusivity sums its couplings to the others by the heat flux, and we gave that sum's delta function a Gaussian's standard deviation of 0.48 meV, which is four spacings of the lower half of the modes. The modes have Bose–Einstein statistics, and the structure is frozen at every temperature. Anharmonicity, the long free paths of sound waves, any electrons' heat and a film's interfaces are left out.", "known_error": "It usually reads low, and it failed its check on changes. For about 35 chalcogenide glasses and films at room temperature, it gave a median of about 0.75 of the measured value, and 0.6 to 1.15 for eight in ten. Most bulk selenides read about 0.7, as did Ge₂Sb₂Te₅, the best-measured film, while one laboratory's films and two Te-rich glasses mostly read high. It followed the changes among bulk Ge–Ga–Se glasses, but among like tellurides it did worse than assuming none. Other temperatures are unchecked, and many such glasses soften or crystallise below 600 K.", "at_300_k_w_per_m_k": 0.174, "along_x_y_and_z_at_300_k_w_per_m_k": [0.165, 0.174, 0.184], "by_temperature_w_per_m_k": {"100 K": 0.153, "150 K": 0.165, "200 K": 0.17, "250 K": 0.173, "300 K": 0.174, "400 K": 0.176, "500 K": 0.177, "600 K": 0.177}}, "run_times": ["r²SCAN+rVV10 relaxation, perturbation theory and Allen–Feldman sums in our DFT code (100 atoms): 3,193 s on 16 vCPUs (AMD EPYC)."]}